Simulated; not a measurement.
{"formula": "C8H30N4O12P4", "space_group": "P-1", "property": "spin–orbit splittings at the band edges", "method": {"name": "r²SCAN with spin–orbit coupling", "program": "dft", "known_error": "In our tests on 11 semiconductors with no atom heavier than tellurium, r²SCAN's split-off energies were typically 5% under the measured ones (in Carrier and Wei, arXiv:cond-mat/0403409), while its gaps are usually too narrow, and its spin splittings have had only one test against measurement (Sakano et al., arXiv:1205.3005)."}, "notes": ["The bands, and so the gap, were made self-consistent with spin–orbit coupling, with no atom moved.", "The crystal has an inversion, which with time reversal keeps every level twofold, so no band's spins are split.", "Coordinates of k are in the reciprocal axes of the conventional cell.", "The remaining notes are on the crystal's structure and ground state.", "In a crystal of molecules, the gap in r²SCAN+rVV10 was typically 35 to 45% narrower than by G₀W₀ in our tests."], "structure": {"cell": {"a": 5.647, "b": 8.02, "c": 10.493, "alpha": 72.51, "beta": 79.27, "gamma": 85.34}, "sites": [["C", "2i", 0.0797, 0.0762, 0.4586], ["C", "2i", 0.2734, 0.0499, 0.9049], ["C", "2i", 0.3103, 0.2327, 0.9129], ["C", "2i", 0.3675, 0.3726, 0.7752], ["H", "2i", 0.0293, 0.1928, 0.4919], ["H", "2i", 0.0172, 0.4821, 0.7545], ["H", "2i", 0.0581, 0.2976, 0.7198], ["H", "2i", 0.1234, 0.8453, 0.6962], ["H", "2i", 0.1138, 0.0098, 0.2793], ["H", "2i", 0.1217, 0.0484, 0.8545], ["H", "2i", 0.1585, 0.2249, 0.2561], ["H", "2i", 0.1484, 0.2765, 0.9712], ["H", "2i", 0.1867, 0.4744, 0.6039], ["H", "2i", 0.2686, 0.0433, 0.4651], ["H", "2i", 0.2339, 0.9604, 1.0069], ["H", "2i", 0.2666, 0.5394, 1.0105], ["H", "2i", 0.4333, -0.0001, 0.8507], ["H", "2i", 0.4583, 0.2283, 0.9676], ["H", "2i", 0.4929, 0.7545, 0.5109], ["P", "2i", 0.3801, 0.6971, 0.3404], ["P", "2i", 0.4449, 0.5807, 0.7972], ["O", "2i", 0.217, 0.8204, 0.2532], ["O", "2i", 0.2427, 0.6081, 0.9163], ["O", "2i", 0.2628, 0.5385, 0.4408], ["O", "2i", 0.3072, 0.4387, 0.1631], ["O", "2i", 0.4067, 0.7283, 0.6738], ["O", "2i", 0.4867, 0.196, 0.5901], ["N", "2i", 0.0548, 0.1189, 0.3138], ["N", "2i", 0.1472, 0.4104, 0.7092]], "relaxed_in": "r²SCAN+rVV10", "starting_structure": "a measured one from the Crystallography Open Database"}, "values": {"r²SCAN_gap_without_the_coupling_eV": 6.45, "r²SCAN_gap_with_the_coupling_eV": 6.45, "valence_top_at": "zone-boundary point k = (0, 0.5, 0)", "conduction_bottom_at": "zone-boundary point k = (0, 0.5, 0)", "valence_spin_splitting_meV": 0, "valence_spin_splitting_coefficient_α_eV_Å": 0, "conduction_spin_splitting_meV": 0, "conduction_spin_splitting_coefficient_α_eV_Å": 0}, "ground_state": {"method": "r²SCAN+rVV10", "program": "dft", "energy_above_hull_meV_per_atom": 79, "magnetic_order": "none"}, "notes_on_the_results": {"notes": ["Without the coupling, neither edge is a threefold level that lies clear of the other bands, so no split-off energy is given."]}, "run_times": {"this_property": ["r²SCAN single point, 2 runs (58 atoms): 7 s (24 k-points) and 17 s (96 k-points) on 16 vCPUs (AMD EPYC).", "r²SCAN single point with band energies, 2 runs (58 atoms, 24 k-points): 12 s (bands at 34 k-points) and 21 s (bands at 113 k-points) on 16 vCPUs (AMD EPYC).", "r²SCAN+SOC single point with band energies (58 atoms, 24 k-points, with a search for the band edges over many further k-points): 23 s on 16 vCPUs (AMD EPYC).", "Together these used 21 vCPU-minutes."]}}